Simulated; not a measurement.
{"formula": "Zr2V2Ru", "space_group": "I4/mmm", "property": "relaxed structure and formation energy", "method": {"name": "r²SCAN", "program": "dft", "known_error": "On magnetic metals in our tests, it missed measured formation enthalpies by 0.08 eV per atom and volumes by 2% on average. Its competing phases and elements may have used any of our builds. Put on one zero, their energies agreed within 0.13 meV per atom in nine of ten, but about one magnetic run in fifty ended in another state."}, "notes": ["A learned potential took the relaxation's first steps, and DFT finished it. No distortion of lower symmetry was looked for, except any that an order of spins or orbitals brings, so the crystal may be unstable against one.", "The hull is built from a list of measured and predicted phases of these elements, in the same method. Most of those were relaxed by a learned potential and then loosely by DFT, which in a few left the potential's cell as it was.", "In our tests the cohesive energies of 22 transition metals missed by 0.4 eV per atom on average, and a compound carries its elements' errors in proportion.", "The states at the Fermi level are averaged over about 0.1 eV.", "The formation energy is relative to ω-Zr (lower in r²SCAN than its usual form), bcc V and hcp Ru.", "Our list of phases has no other structure of this formula, so none was compared.", "A non-collinear magnetic order, of which none was calculated, may be lower.", "r²SCAN can give a metal moments that are too large, or that the real one lacks, and can choose the wrong order.", "r²SCAN's large moments on V made several metals' volumes over 5% too large in our tests."], "caution": "Some of these results are doubtful; see the notes after them.", "structure": {"cell": {"a": 3.253, "c": 16.305}, "sites": [["Zr", "4e", 0, 0, 0.4003], ["V", "4e", 0, 0, 0.2099], ["Ru", "2a", 0, 0, 0]], "relaxed_in": "r²SCAN", "before_relaxation": {"source": "a guess, made by putting other elements into a known structure and scaling its cell", "space_group": "I4/mmm", "cell": {"a": 3.227, "c": 16.053}, "sites": [["Zr", "4e", 0, 0, 0.4003], ["V", "4e", 0, 0, 0.2087], ["Ru", "2a", 0, 0, 0]]}}, "values": {"formation_energy_eV_per_atom": -0.257, "energy_above_hull_meV_per_atom": 66, "cohesive_energy_eV_per_atom": 5.66, "band_gap_eV": 0.0, "states_at_fermi_level_per_eV_per_atom": 0.66, "unenhanced_sommerfeld_coefficient_mJ_per_K2_per_mol_of_atoms": 1.55, "density_g_per_cm3": 7.42, "volume_Å3_per_atom": 17.26, "magnetic_order": "antiferromagnetic", "kind_of_order_is_decided_in_this_method": true, "net_moment_μB_per_formula_unit": 0.0, "dimensions_of_bonding": 3, "is_polar": false, "nearest_neighbours_Å": {"V–V": 2.65, "Zr–Ru": 2.82}, "neighbours": {"Zr": "4 Ru at 2.82 Å, 5 V (4 at 2.92 and 1 at 3.10 Å) and 5 Zr at 3.25 Å", "V": "8 V (4 at 2.65 and 4 at 3.25 Å) and 5 Zr (4 at 2.92 and 1 at 3.10 Å)", "Ru": "8 Zr at 2.82 Å and 4 Ru at 3.25 Å"}, "shortest_distances_of_other_pairs_Å": {"V–Ru": 3.42}, "lowest_mixture_of_other_formulas": [{"formula": "Zr2V3Ru", "space_group": "R-3m", "share_of_atoms": 0.8, "formation_energy_eV_per_atom": -0.284, "structure_is_by_analogy": true}, {"formula": "ZrRu", "space_group": "Pm-3m", "share_of_atoms": 0.133, "formation_energy_eV_per_atom": -0.72, "structure_is_from": "the Materials Project"}, {"formula": "Zr", "share_of_atoms": 0.067}], "energy_above_that_mixture_meV_per_atom": 66}, "notes_on_the_results": {"notes": ["In its magnetic order, a distortion strains the crystal by up to 0.4% and shifts atoms by up to 0.03 Å, which is averaged out in the structure that is given."]}, "run_times": {"relaxation_and_ground_state": ["The learned potential PET-OMat, first guess at the structure, which DFT may not use (5 atoms): 9 s on 4 vCPUs (AMD EPYC).", "r²SCAN single point, 18 runs: from 6 s (5 atoms, 512 k-points, light settings) to 25 s (5 atoms, 1,152 k-points, spin-polarised) on 4 vCPUs (AMD EPYC), summing to 4.2 min.", "r²SCAN single point, 8 runs (spin-polarised): from 10 s (10 atoms, 288 k-points, light settings) to 53 s (20 atoms, 288 k-points) on 16 vCPUs (AMD EPYC), summing to 2.6 min.", "r²SCAN relaxation, 2 runs (5 atoms, 512 k-points, spin-polarised): 24 s (5 steps) and 39 s (6 steps) on 4 vCPUs (AMD EPYC).", "r²SCAN relaxation, 5 runs (spin-polarised): from 7 s (10 atoms, 256 k-points, 6 steps) to 66 s (20 atoms, 108 k-points, 9 steps) on 16 vCPUs (AMD EPYC), summing to 1.8 min.", "r²SCAN single point (10 atoms, 256 k-points, spin-polarised, light settings): 77 s on 4 vCPUs (AMD EPYC).", "r²SCAN single point with band energies (20 atoms, 288 k-points, bands at 142 k-points, spin-polarised): 81 s on 16 vCPUs (AMD EPYC).", "Together these used 2.0 vCPU-hours."]}}